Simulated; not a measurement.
{"formula": "FeCo3", "space_group": "P4/nmm", "property": "Bader charges", "method": {"name": "r²SCAN, with Bader's analysis of the density", "program": "our DFT code", "known_error": "In our tests on over 100 crystals, our DFT code's and VASP's mean charges of an element differed by 0.01 e in the median, and by about 0.3 e at most, in perchlorates, where our DFT code's match a calculation with all the electrons."}, "notes": ["Sites are numbered by element in the order of the structure's list, and are given only where an element's atoms differ by 0.05 e or more.", "A Bader charge is not an oxidation state: in a salt it's usually smaller, and in an alloy it also counts how the atoms share the space.", "Our own script averages the atoms' charges, and gives any maximum of the density on a bond between two like atoms of a non-metal or metalloid to those atoms.", "Electrons between the atoms, as in an electride, count as an atom's unless the density has a maximum there.", "The remaining notes are on the crystal's structure and ground state.", "r²SCAN puts the magnetic metals Cr, Fe and Co too low in energy beside many of their compounds, so one that has been made can seem unstable, most of all where that element is among its competing phases.", "r²SCAN can give a metal moments that are too large, or that the real one lacks, and can choose the wrong order."], "structure": {"origin_choice": 2, "cell": {"a": 2.813, "c": 11.301}, "sites": [["Fe", "2c", 0.25, 0.25, 0.1879], ["Co", "2c", 0.25, 0.25, 0.4399], ["Co", "2c", 0.25, 0.25, 0.6863], ["Co", "2c", 0.25, 0.25, 0.9364]], "relaxed_in": "r²SCAN", "starting_structure": "a calculated one from the Alexandria database"}, "values": {"mean_charges_e": {"Fe": 0.26, "Co": -0.09}, "charges_of_unlike_sites_e": {"Co1": 0.0, "Co2": -0.13, "Co3": -0.13}, "mean_basin_volumes_Å3": {"Fe": 10.7, "Co": 11.3}}, "ground_state": {"method": "r²SCAN", "program": "our DFT code", "energy_above_hull_meV_per_atom": 6, "magnetic_order": "ferromagnetic"}, "run_times": {"this_property": ["Our DFT code, r²SCAN single point with Bader charges (8 atoms, 972 k-points, spin-polarised): 1.7 min on 4 vCPUs (AMD EPYC)."]}}